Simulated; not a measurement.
{"formula": "SnS", "space_group": "Cmcm", "property": "spin–orbit splittings at the band edges", "method": {"name": "r²SCAN with spin–orbit coupling", "program": "dft", "known_error": "In our tests on 11 semiconductors with no atom heavier than tellurium, r²SCAN's split-off energies were typically 5% under the measured ones (in Carrier and Wei, arXiv:cond-mat/0403409), while its gaps are usually too narrow, and its spin splittings have had only one test against measurement (Sakano et al., arXiv:1205.3005)."}, "notes": ["The bands, and so the gap, were made self-consistent with spin–orbit coupling, with no atom moved.", "The crystal has an inversion, which with time reversal keeps every level twofold, so no band's spins are split.", "Coordinates of k are in the reciprocal axes of the conventional cell."], "caution": "The crystal's structure or ground state is in some doubt; see the notes after the results.", "values": {"r²SCAN_gap_without_the_coupling_eV": 0.91, "r²SCAN_gap_with_the_coupling_eV": 0.91, "valence_top_at": "near k = (0.1, 1, 0)", "conduction_bottom_at": "near k = (0.38, 0, 0)", "valence_spin_splitting_meV": 0, "valence_spin_splitting_coefficient_α_eV_Å": 0, "conduction_spin_splitting_meV": 0, "conduction_spin_splitting_coefficient_α_eV_Å": 0}, "measured": ["Measured on SnS (orthorhombic): band gap 1.09 eV (indirect, bulk).", "Measured on SnS (orthorhombic, Pnma): band gap 1.08 eV (single crystal, 300 K, indirect, optical absorption).", "Measured on SnS (orthorhombic, Pnma): band gap 1.1 eV (approximate)."], "structure": {"cell": {"a": 3.718, "b": 11.406, "c": 5.657}, "sites": [["Sn", "4c", 0, 0.1469, 0.25], ["S", "4c", 0, 0.8035, 0.25]], "relaxed_in": "r²SCAN+rVV10", "starting_structure": "a calculated one from the Materials Project"}, "ground_state": {"method": "r²SCAN+rVV10", "program": "dft", "energy_above_hull_meV_per_atom": 111, "magnetic_order": "none"}, "notes_on_the_results": {"notes": ["Without the coupling, neither edge is a threefold level that lies clear of the other bands, so no split-off energy is given.", "The remaining notes are on the crystal's structure and ground state.", "The crystal lies 111 meV per atom above another structure of this formula, a measured one (COD 8104281) in space group Pnma.", "At its size, the gap in r²SCAN+rVV10 is typically 20 to 40% too narrow, by our tests, and can be under half the real one."]}, "run_times": {"this_property": ["r²SCAN single point, 2 runs (4 atoms): 2 s (72 k-points) and 4 s (320 k-points) on 4 vCPUs (AMD EPYC).", "r²SCAN single point with band energies, 2 runs (4 atoms, 192 k-points): 4 s (bands at 27 k-points) and 9 s (bands at 190 k-points) on 4 vCPUs (AMD EPYC).", "r²SCAN+SOC single point with band energies (4 atoms, 144 k-points, with a search for the band edges): 22 s on 16 vCPUs (AMD EPYC).", "Together these used 7.1 vCPU-minutes."]}}